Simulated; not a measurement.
{"series": "on bare Al(111): SiMe₃L dissociates at its bond to L", "what_changes": "the ligand L", "about": "These values are gathered from the members' own records, and the series may have further members that aren't given here. A pair of members is compared in the methods that have both. The methods disagree on it if two put it in opposite orders, each by more than any stated margin, and it's otherwise too close to tell if one is within that margin. Signs are counted likewise. A percentage is null where the mean size is within the margin. Agreement between methods doesn't show that they're right.", "quantities": [{"quantity": "the barrier from the lowest earlier minimum on the surface to the saddle, in eV", "methods_and_checks": ["Plane-wave PAW DFT on slabs in the DFT code, with no zero-point terms. A learned potential proposed the structures, r²SCAN+rVV10 converged them, and any other method is a single point on those. This sort of step missed our check against measurements. Against 10 barriers from the gas to the dissociation of H₂, CH₄ and NH₃ on elemental metals, derived from experiments, r²SCAN+rVV10 was off by 0.34 eV on average (55% of their mean size), and too low in 9. Of 24 differences over 0.3 eV between those cases, r²SCAN+rVV10 had the right sign in 24, and was off by 0.26 eV (35%) on average. Most of the references are for a rigid face, where ours relaxes. That of H₂ on Ru is on the way in from the gas, where ours is a later saddle. No precursor was checked. RPBE has no dispersion term, so can put a state that dispersion binds, as it does a large adsorbed molecule, far too high. The methods' agreement is therefore also counted without it."], "members": [{"member": "H", "r²SCAN+rVV10": 0.8, "rev-vdW-DF2": 0.77, "RPBE": 1.0}, {"member": "NMe₂", "r²SCAN+rVV10": 1.42, "rev-vdW-DF2": 1.28, "RPBE": 1.47}], "agreement": {"margin": 0.03, "all methods but RPBE": {"on_each_member's_sign": {"agree": 2, "disagree": 0}, "on_each_pair's_order": {"agree": 1, "disagree": 0}}, "all methods": {"on_each_member's_sign": {"agree": 2, "disagree": 0}, "on_each_pair's_order": {"agree": 1, "disagree": 0}}, "rev-vdW-DF2 against r²SCAN+rVV10": {"on_each_member's_sign": {"agree": 2, "disagree": 0}, "on_each_pair's_order": {"agree": 1, "disagree": 0}, "mean_difference": -0.085, "mean_absolute_difference_as_percent_of_the_mean_size": 7.7, "mean_absolute_difference_in_changes_between_members_as_percent_of_their_mean_size": 17.7}, "RPBE against r²SCAN+rVV10": {"on_each_member's_sign": {"agree": 2, "disagree": 0}, "on_each_pair's_order": {"agree": 1, "disagree": 0}, "mean_difference": 0.125, "mean_absolute_difference_as_percent_of_the_mean_size": 11.3, "mean_absolute_difference_in_changes_between_members_as_percent_of_their_mean_size": 24.2}}}, {"quantity": "the largest rise on the whole way from the reactants to the products, any desorption included, in eV", "methods_and_checks": ["Plane-wave PAW DFT on slabs in the DFT code, with no zero-point terms. A learned potential proposed the structures, r²SCAN+rVV10 converged them, and any other method is a single point on those. This sort of step missed our check against measurements. Against 10 barriers from the gas to the dissociation of H₂, CH₄ and NH₃ on elemental metals, derived from experiments, r²SCAN+rVV10 was off by 0.34 eV on average (55% of their mean size), and too low in 9. Of 24 differences over 0.3 eV between those cases, r²SCAN+rVV10 had the right sign in 24, and was off by 0.26 eV (35%) on average. Most of the references are for a rigid face, where ours relaxes. That of H₂ on Ru is on the way in from the gas, where ours is a later saddle. No precursor was checked. RPBE has no dispersion term, so can put a state that dispersion binds, as it does a large adsorbed molecule, far too high. The methods' agreement is therefore also counted without it."], "members": [{"member": "H", "r²SCAN+rVV10": 0.8, "rev-vdW-DF2": 0.77, "RPBE": 1.18}, {"member": "NMe₂", "r²SCAN+rVV10": 1.42, "rev-vdW-DF2": 1.28, "RPBE": 1.91}], "agreement": {"margin": 0.03, "all methods but RPBE": {"on_each_member's_sign": {"agree": 2, "disagree": 0}, "on_each_pair's_order": {"agree": 1, "disagree": 0}}, "all methods": {"on_each_member's_sign": {"agree": 2, "disagree": 0}, "on_each_pair's_order": {"agree": 1, "disagree": 0}}, "rev-vdW-DF2 against r²SCAN+rVV10": {"on_each_member's_sign": {"agree": 2, "disagree": 0}, "on_each_pair's_order": {"agree": 1, "disagree": 0}, "mean_difference": -0.085, "mean_absolute_difference_as_percent_of_the_mean_size": 7.7, "mean_absolute_difference_in_changes_between_members_as_percent_of_their_mean_size": 17.7}, "RPBE against r²SCAN+rVV10": {"on_each_member's_sign": {"agree": 2, "disagree": 0}, "on_each_pair's_order": {"agree": 1, "disagree": 0}, "mean_difference": 0.435, "mean_absolute_difference_as_percent_of_the_mean_size": 39.2, "mean_absolute_difference_in_changes_between_members_as_percent_of_their_mean_size": 17.7}}}, {"quantity": "the saddle's energy from the gas, in eV", "methods_and_checks": ["Plane-wave PAW DFT on slabs in the DFT code, with no zero-point terms. A learned potential proposed the structures, r²SCAN+rVV10 converged them, and any other method is a single point on those. This sort of step missed our check against measurements. Against 10 barriers from the gas to the dissociation of H₂, CH₄ and NH₃ on elemental metals, derived from experiments, r²SCAN+rVV10 was off by 0.34 eV on average (55% of their mean size), and too low in 9. Of 24 differences over 0.3 eV between those cases, r²SCAN+rVV10 had the right sign in 24, and was off by 0.26 eV (35%) on average. Most of the references are for a rigid face, where ours relaxes. That of H₂ on Ru is on the way in from the gas, where ours is a later saddle. No precursor was checked. RPBE has no dispersion term, so can put a state that dispersion binds, as it does a large adsorbed molecule, far too high. The methods' agreement is therefore also counted without it."], "members": [{"member": "H", "r²SCAN+rVV10": 0.41, "rev-vdW-DF2": 0.37, "RPBE": 1.18}, {"member": "NMe₂", "r²SCAN+rVV10": 0.78, "rev-vdW-DF2": 0.57, "RPBE": 1.91}], "agreement": {"margin": 0.03, "all methods but RPBE": {"on_each_member's_sign": {"agree": 2, "disagree": 0}, "on_each_pair's_order": {"agree": 1, "disagree": 0}}, "all methods": {"on_each_member's_sign": {"agree": 2, "disagree": 0}, "on_each_pair's_order": {"agree": 1, "disagree": 0}}, "rev-vdW-DF2 against r²SCAN+rVV10": {"on_each_member's_sign": {"agree": 2, "disagree": 0}, "on_each_pair's_order": {"agree": 1, "disagree": 0}, "mean_difference": -0.125, "mean_absolute_difference_as_percent_of_the_mean_size": 21.0, "mean_absolute_difference_in_changes_between_members_as_percent_of_their_mean_size": 45.9}, "RPBE against r²SCAN+rVV10": {"on_each_member's_sign": {"agree": 2, "disagree": 0}, "on_each_pair's_order": {"agree": 1, "disagree": 0}, "mean_difference": 0.95, "mean_absolute_difference_as_percent_of_the_mean_size": 159.7, "mean_absolute_difference_in_changes_between_members_as_percent_of_their_mean_size": 97.3}}}, {"quantity": "the adsorption energy, in eV", "methods_and_checks": ["Plane-wave PAW DFT on slabs in the DFT code, with no zero-point terms. A learned potential proposed the structures, r²SCAN+rVV10 converged them, and any other method is a single point on those. This sort of step missed our check against measurements. Against 10 barriers from the gas to the dissociation of H₂, CH₄ and NH₃ on elemental metals, derived from experiments, r²SCAN+rVV10 was off by 0.34 eV on average (55% of their mean size), and too low in 9. Of 24 differences over 0.3 eV between those cases, r²SCAN+rVV10 had the right sign in 24, and was off by 0.26 eV (35%) on average. Most of the references are for a rigid face, where ours relaxes. That of H₂ on Ru is on the way in from the gas, where ours is a later saddle. No precursor was checked. RPBE has no dispersion term, so can put a state that dispersion binds, as it does a large adsorbed molecule, far too high. The methods' agreement is therefore also counted without it."], "members": [{"member": "H", "r²SCAN+rVV10": -0.39, "rev-vdW-DF2": -0.4, "RPBE": 0.17}, {"member": "NMe₂", "r²SCAN+rVV10": -0.63, "rev-vdW-DF2": -0.71, "RPBE": 0.43}], "agreement": {"margin": 0.03, "all methods but RPBE": {"on_each_member's_sign": {"agree": 2, "disagree": 0}, "on_each_pair's_order": {"agree": 1, "disagree": 0}}, "all methods": {"on_each_member's_sign": {"agree": 0, "disagree": 2}, "on_each_pair's_order": {"agree": 0, "disagree": 1}}, "rev-vdW-DF2 against r²SCAN+rVV10": {"on_each_member's_sign": {"agree": 2, "disagree": 0}, "on_each_pair's_order": {"agree": 1, "disagree": 0}, "mean_difference": -0.045, "mean_absolute_difference_as_percent_of_the_mean_size": 8.8, "mean_absolute_difference_in_changes_between_members_as_percent_of_their_mean_size": 29.2}, "RPBE against r²SCAN+rVV10": {"on_each_member's_sign": {"agree": 0, "disagree": 2}, "on_each_pair's_order": {"agree": 0, "disagree": 1}, "mean_difference": 0.81, "mean_absolute_difference_as_percent_of_the_mean_size": 158.8, "mean_absolute_difference_in_changes_between_members_as_percent_of_their_mean_size": 208.3}}}, {"quantity": "the reaction energy, in eV", "methods_and_checks": ["Plane-wave PAW DFT on slabs in the DFT code, with no zero-point terms. A learned potential proposed the structures, r²SCAN+rVV10 converged them, and any other method is a single point on those. This sort of step missed our check against measurements. Against 10 barriers from the gas to the dissociation of H₂, CH₄ and NH₃ on elemental metals, derived from experiments, r²SCAN+rVV10 was off by 0.34 eV on average (55% of their mean size), and too low in 9. Of 24 differences over 0.3 eV between those cases, r²SCAN+rVV10 had the right sign in 24, and was off by 0.26 eV (35%) on average. Most of the references are for a rigid face, where ours relaxes. That of H₂ on Ru is on the way in from the gas, where ours is a later saddle. No precursor was checked. RPBE has no dispersion term, so can put a state that dispersion binds, as it does a large adsorbed molecule, far too high. The methods' agreement is therefore also counted without it."], "members": [{"member": "H", "r²SCAN+rVV10": 0.08, "rev-vdW-DF2": 0.03, "RPBE": 0.86}, {"member": "NMe₂", "r²SCAN+rVV10": -0.32, "rev-vdW-DF2": -0.51, "RPBE": 0.7}], "agreement": {"margin": 0.03, "all methods but RPBE": {"on_each_member's_sign": {"agree": 1, "disagree": 0, "too_close_to_tell": 1}, "on_each_pair's_order": {"agree": 1, "disagree": 0}}, "all methods": {"on_each_member's_sign": {"agree": 0, "disagree": 1, "too_close_to_tell": 1}, "on_each_pair's_order": {"agree": 1, "disagree": 0}}, "rev-vdW-DF2 against r²SCAN+rVV10": {"on_each_member's_sign": {"agree": 1, "disagree": 0, "too_close_to_tell": 1}, "on_each_pair's_order": {"agree": 1, "disagree": 0}, "mean_difference": -0.12, "mean_absolute_difference_as_percent_of_the_mean_size": 60.0, "mean_absolute_difference_in_changes_between_members_as_percent_of_their_mean_size": 35.0}, "RPBE against r²SCAN+rVV10": {"on_each_member's_sign": {"agree": 1, "disagree": 1}, "on_each_pair's_order": {"agree": 1, "disagree": 0}, "mean_difference": 0.9, "mean_absolute_difference_as_percent_of_the_mean_size": 450.0, "mean_absolute_difference_in_changes_between_members_as_percent_of_their_mean_size": 60.0}}}]}